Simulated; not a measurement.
{"title": "H* + H* → H₂(g), at neighbouring atoms of two dimers in one row (Si–H and Si–H) on H-covered Si(001)-2×1", "sort": "recombinative desorption", "process": "epitaxy on Si from the vapour, or its doping, pretreatment or contamination", "equation": "H* + H* → H₂(g)", "surface": "H-covered Si(001)-2×1: rows of dimers, eight to a cell. Each dangling bond bears H. The site is neighbouring atoms of two dimers in one row (Si and Si), which each bear H. In the equation, * marks a group on the surface.", "series": [{"series": "recombinative desorption, as the site changes (reaction: H* + H* → H₂(g); crystal: Si; face: (001)-2×1; cover of the other sites: H)", "what_changes": "the site", "here": "at neighbouring atoms of two dimers in one row (Si–H and Si–H)"}, {"series": "recombinative desorption, as the cover of the other sites changes (reaction: H* + H* → H₂(g); crystal: Si; face: (001)-2×1; at neighbouring atoms of two dimers in one row (Si–H and Si–H))", "what_changes": "the cover of the other sites", "here": "H"}, {"series": "recombinative desorption, as the reaction changes (crystal: Si; face: (001)-2×1; cover of the other sites: H; site: neighbouring atoms of two dimers in one row)", "what_changes": "the reaction", "here": "H* + H* → H₂(g), at neighbouring atoms of two dimers in one row (Si–H and Si–H)"}, {"series": "recombinative desorption, as the crystal changes (reaction: H* + H* → H₂(g); face: (001)-2×1; cover of the other sites: H; site: neighbouring atoms of two dimers in one row)", "what_changes": "the crystal", "here": "Si, at neighbouring atoms of two dimers in one row (Si–H and Si–H)"}, {"series": "recombinative desorption, as the crystal changes (reaction: H* + H* → H₂(g); face: (001)-2×1; cover of the other sites: H; strain: that of growth on Si; at neighbouring atoms of two dimers in one row (Si–H and Si–H))", "what_changes": "the crystal", "here": "Si"}, {"series": "recombinative desorption, as the face changes (reaction: H* + H* → H₂(g); crystal: Si; cover of the other sites: H; at neighbouring atoms of two dimers in one row (Si–H and Si–H))", "what_changes": "the face", "here": "(001)-2×1"}, {"series": "recombinative desorption, as the site's atoms change (reaction: H* + H* → H₂(g); crystal: Si; face: (001)-2×1; cover of the other sites: H; site: neighbouring atoms of two dimers in one row)", "what_changes": "the site's atoms", "here": "at neighbouring atoms of two dimers in one row (Si–H and Si–H)"}, {"series": "recombinative desorption, as the strain changes (reaction: H* + H* → H₂(g); crystal: Si; face: (001)-2×1; cover of the other sites: H; at neighbouring atoms of two dimers in one row (Si–H and Si–H))", "what_changes": "the strain", "here": "none"}, {"series": "recombinative desorption, as the top layers change (reaction: H* + H* → H₂(g); crystal: Si; face: (001)-2×1; cover of the other sites: H; site: neighbouring atoms of two dimers in one row)", "what_changes": "the top layers", "here": "the crystal's own, at neighbouring atoms of two dimers in one row (Si–H and Si–H)"}, {"series": "recombinative desorption, as a guest atom changes (reaction: H* + H* → H₂(g); crystal: Si; face: (001)-2×1; cover of the other sites: H; at neighbouring atoms of two dimers in one row (Si–H and Si–H))", "what_changes": "a guest atom", "here": "none"}], "method": {"slab": "The slab has 7 atomic layers, and was built at the bulk's r²SCAN+rVV10 lattice constants. Its lowest two layers are held, as is the underside's ending of H. The top's reconstruction and cover were chosen, and weren't tested against others. For this record DFT relaxed all but the 64 held atoms of the slab's 160 (Si₁₁₂H₄₈), in a periodic cell of 15.37 by 15.37 Å at 90° (2.36 nm²) that is 25 Å high.", "dft": "Plane-wave PAW DFT in our DFT code, with a cutoff of 510 eV (around which the plane waves fade out), the single k-point (0.25, 0.25), Gaussian smearing of 0.02 eV and a dipole correction. Each gas is one molecule in a box, at the same cutoff. Structures were converged on r²SCAN+rVV10's own forces, to 0.03 eV/Å unless a doubt says otherwise, by our optimiser, in which a learned potential only chooses the next point. Each energy is then a single point with a search for lower electronic states, magnetic ones included. The values in HSE06-D3(BJ), rev-vdW-DF2, RPBE and ωB97M-V are such single points on r²SCAN+rVV10's structures, and not those methods' own minima or saddles. RPBE has no dispersion term, so can put a state that dispersion binds, as it does a large adsorbed molecule, far too high.", "search": "Paths were searched with the potential PET-MAD (PET-MAD-S 1.6, learned from r²SCAN without spin), with D3(BJ) added. From 1 choice of reacting atoms it relaxed 95 poses with the bonds half made, tried to climb from 1 of them to saddles, and drove the bonds from 10 other starts, and found 11 paths, repeats included. One of the lowest paths was then tried in DFT. Each saddle has a negative curvature in DFT, and was followed down on both sides. A lower path, or another reaction altogether, may exist.", "zero_point_terms": "They are harmonic, from the vibrations of 11 atoms at and around the reacting bonds, with all the others held. Each is for r²SCAN+rVV10's own states, and needn't suit a method whose value is between others."}, "known_errors": ["This sort of step missed our check against measurements. Against 6 measured barriers to the desorption of H₂ from Si, Ge and diamond, and of HCl and HBr from Ge, with zero-point terms added and the lowest of our mechanisms for each, r²SCAN+rVV10 was off by 0.33 eV on average (15% of their mean size), and too high in 4. On the same structures the error was 0.34 eV (15%) in HSE06-D3(BJ), 0.43 eV (19%) in rev-vdW-DF2, 0.49 eV (21%) in RPBE. Of 8 differences over 0.3 eV between those cases, r²SCAN+rVV10 had the right sign in 8, and was off by 0.63 eV (39%) on average. Most of the references rest on desorption peaks with an assumed prefactor, and are uncertain by about 15%. The largest misses, on diamond, are each for one mechanism. ", "In 94 random steps of this kind, a second search with two to four times the tries found a path more than 0.1 eV lower, or one with no barrier, in 6, where barriers averaged 1.0 eV. Six slower ones hadn't ended, and neither search can find a mechanism that wasn't among its routes.", "On our structures, mostly of non-metals, VASP's single points repeated 133 of r²SCAN+rVV10's barriers to 0.008 eV on average (1% of their mean size), and 159 reaction energies to 0.012 eV (1%). A finer k-mesh moved such values by under 0.01 eV on average (under 1%), and by 0.17 eV at most.", "Energies are electronic ones, extrapolated to no smearing, with no zero-point, thermal or entropy terms and no spin–orbit coupling. They hold for this slab and coverage, and the slab's size wasn't varied for this case."], "reacting_bonds": {"site_and_mechanism": "the two groups join and leave", "bonds_to_form": ["H159–H160"], "bonds_to_break": ["Si11–H159", "Si15–H160"]}, "outcome": "One saddle was found on the path.", "values": [{"quantity": "barrier", "definition": "The energy of the saddle less that of the surface before the step.", "eV": {"r²SCAN+rVV10": 2.33, "HSE06-D3(BJ)": 2.31, "rev-vdW-DF2": 2.08, "RPBE": 2.13, "ωB97M-V": 2.84}, "agreement": "The slab's 4 methods with dispersion span 0.76 eV, or 33% of r²SCAN+rVV10's value.", "zero_point_term_to_add_eV": {"r²SCAN+rVV10": -0.1}}, {"quantity": "reverse barrier", "definition": "The energy of the saddle less that of the path's end.", "eV": {"r²SCAN+rVV10": 0.07, "HSE06-D3(BJ)": 0.06, "rev-vdW-DF2": -0.08, "RPBE": 0.02, "ωB97M-V": 0.18}, "agreement": "The slab's 4 methods with dispersion disagree on the sign, and span 0.26 eV.", "zero_point_term_to_add_eV": {"r²SCAN+rVV10": 0.02}}, {"quantity": "largest rise", "definition": "Each method's own largest rise from one state to a later one, between the reactants and the products, among the states that it calculated. In r²SCAN+rVV10 it's from the surface before the step to the saddle.", "eV": {"r²SCAN+rVV10": 2.33, "HSE06-D3(BJ)": 2.33, "rev-vdW-DF2": 2.24, "RPBE": 2.13, "ωB97M-V": 2.84}, "agreement": "The slab's 4 methods with dispersion span 0.60 eV, or 26% of r²SCAN+rVV10's value.", "zero_point_term_to_add_eV": {"r²SCAN+rVV10": -0.1}}, {"quantity": "reaction energy", "definition": "The energy of the products apart less that of the surface before the step. It's negative where the step releases energy. The surface after is the lowest of 3 relaxed forms.", "eV": {"r²SCAN+rVV10": 2.31, "HSE06-D3(BJ)": 2.33, "rev-vdW-DF2": 2.24, "RPBE": 2.09, "ωB97M-V": 2.71}, "agreement": "The slab's 4 methods with dispersion agree on the sign, and span 0.47 eV, or 20% of r²SCAN+rVV10's value. RPBE, without dispersion, has the same sign as r²SCAN+rVV10.", "zero_point_term_to_add_eV": {"r²SCAN+rVV10": -0.16}}, {"quantity": "reaction energy before anything leaves", "definition": "The energy of the path's end less that of the surface before the step.", "eV": {"r²SCAN+rVV10": 2.27, "HSE06-D3(BJ)": 2.25, "rev-vdW-DF2": 2.16, "RPBE": 2.11, "ωB97M-V": 2.66}, "agreement": "The slab's 4 methods with dispersion agree on the sign, and span 0.50 eV, or 22% of r²SCAN+rVV10's value. RPBE, without dispersion, has the same sign as r²SCAN+rVV10.", "zero_point_term_to_add_eV": {"r²SCAN+rVV10": -0.12}}, {"quantity": "desorption energy of what leaves", "definition": "The energy of the products apart less that of the path's end. It includes the surface's relaxation afterwards, and no barrier to it was searched for.", "eV": {"r²SCAN+rVV10": 0.04, "HSE06-D3(BJ)": 0.08, "rev-vdW-DF2": 0.08, "RPBE": -0.02, "ωB97M-V": 0.06}, "agreement": "The slab's 4 methods with dispersion agree on the sign, and span 0.04 eV.", "zero_point_term_to_add_eV": {"r²SCAN+rVV10": -0.04}}], "rate_constants": {"about": "log₁₀ of rates in s⁻¹ over one saddle at one site, by harmonic transition-state theory. Each takes its method's energies, and r²SCAN+rVV10's quantum vibrations of the atoms that the zero-point terms cover, with those under 50 cm⁻¹ raised to that. The spread is that of the methods with dispersion. It isn't the whole error, since tunnelling, other paths, anharmonic motion and the other atoms' entropy are left out. None is given where a barrier is too low for the theory, or from a molecule that the method binds by under 3kT. They haven't been checked against measurements, and aren't rates of growth or etching.", "tables": [{"of": "From the surface before the step over the saddle.", "rates": [{"celsius": 400, "log10_per_second": {"r²SCAN+rVV10": -3.1, "HSE06-D3(BJ)": -2.9, "rev-vdW-DF2": -1.2, "RPBE": -1.6, "ωB97M-V": -6.9}, "spread_in_decades": 5.7}, {"celsius": 600, "log10_per_second": {"r²SCAN+rVV10": 0.9, "HSE06-D3(BJ)": 1.0, "rev-vdW-DF2": 2.3, "RPBE": 2.0, "ωB97M-V": -2.1}, "spread_in_decades": 4.4}, {"celsius": 800, "log10_per_second": {"r²SCAN+rVV10": 3.3, "HSE06-D3(BJ)": 3.5, "rev-vdW-DF2": 4.5, "RPBE": 4.3, "ωB97M-V": 1.0}, "spread_in_decades": 3.5}, {"celsius": 1000, "log10_per_second": {"r²SCAN+rVV10": 5.1, "HSE06-D3(BJ)": 5.1, "rev-vdW-DF2": 6.1, "RPBE": 5.9, "ωB97M-V": 3.1}, "spread_in_decades": 3.0}]}]}, "states": {"about": "All of these are r²SCAN+rVV10's, unless a key names another method. An atom's number is its place in the cell, and a bonded neighbour is any atom within about 1.3 times the sum of the covalent radii, which at a saddle can be a mere contact. Energies count from the surface before the step, with any arriving gas far away. An imaginary wavenumber is from DFT's curvature along a direction that the optimiser's model gave, so its size is a lower limit. Stiff vibrations are the harmonic ones above 1300 cm⁻¹, of the atoms around the reacting bonds alone. Bader's charges are left out where their basins were doubtful, and on a slab with covalent bonds between like atoms, where their signs can mislead. Löwdin's are on another scale, and are too positive by the electrons that their orbitals miss, as their mean shows. Atoms' moments are Hirshfeld's. A slab's gap and edges are those of the whole thin slab at its k-points, surface states and underside included, so they aren't the material's own. Those points omit Γ, so they can overstate even the slab's gap, and serve only to compare states. Where a molecule has no bound empty level, its LUMO is a state of its box. The dipole is the whole cell's, and is positive where its positive end is on top.", "in_order": [{"state": "the surface before the step", "is": "a minimum", "energy_eV": 0.0, "lengths_Å": {"H159–H160": 3.84, "Si11–H159": 1.49, "Si15–H160": 1.49}, "stiff_vibrations_per_cm": [2154, 2156, 2160, 2163], "bonded_neighbours_Å": {"Si11": "H159 1.49, Si27 2.36, Si23 2.36, Si12 2.41", "Si15": "H160 1.49, Si31 2.35, Si27 2.36, Si16 2.41", "H159": "Si11 1.49", "H160": "Si15 1.49"}, "loewdin_charges_e": {"Si11": 0.15, "Si15": 0.15, "H159": -0.04, "H160": -0.04, "mean of all atoms": 0.04}, "gap_eV": {"r²SCAN+rVV10": 1.98, "HSE06-D3(BJ)": 2.43}, "band_edges_from_the_vacuum_eV": {"r²SCAN+rVV10": {"highest_filled": -5.37, "lowest_empty": -3.4}, "HSE06-D3(BJ)": {"highest_filled": -5.62, "lowest_empty": -3.19}}, "dipole_e_Å": 0.21}, {"state": "the path's start", "is": "a minimum", "energy_eV": 0.0, "lengths_Å": {"H159–H160": 3.82, "Si11–H159": 1.49, "Si15–H160": 1.49}}, {"state": "the saddle", "is": "a saddle", "energy_eV": 2.33, "lengths_Å": {"H159–H160": 0.8, "Si11–H159": 2.27, "Si15–H160": 2.26}, "angles_deg": {"Si11–H159–H160": 130, "Si15–H160–H159": 130}, "imaginary_wavenumber_per_cm": 347, "stiff_vibrations_per_cm": [2155, 2158, 3098], "bonded_neighbours_Å": {"Si11": "Si27 2.33, Si23 2.36, Si12 2.41", "Si15": "Si27 2.33, Si31 2.36, Si16 2.40", "H159": "H160 0.80", "H160": "H159 0.80"}, "loewdin_charges_e": {"Si11": 0.02, "Si15": 0.02, "H159": 0.02, "H160": 0.01, "mean of all atoms": 0.04}, "moments_muB": {"cell": 0.0, "Si15": -0.28, "Si11": 0.28}, "gap_eV": {"r²SCAN+rVV10": 1.27, "HSE06-D3(BJ)": 1.61}, "dipole_e_Å": 0.18}, {"state": "the path's end", "is": "a minimum", "energy_eV": 2.27, "lengths_Å": {"H159–H160": 0.75, "Si11–H159": 3.07, "Si15–H160": 3.07}, "stiff_vibrations_per_cm": [2157, 2159, 4318], "bonded_neighbours_Å": {"Si11": "Si27 2.34, Si23 2.34, Si12 2.40", "Si15": "Si27 2.34, Si31 2.34, Si16 2.40", "H159": "H160 0.75", "H160": "H159 0.75"}, "loewdin_charges_e": {"Si11": 0.02, "Si15": 0.02, "H159": 0.03, "H160": 0.03, "mean of all atoms": 0.04}, "moments_muB": {"cell": 0.0, "Si15": -0.54, "Si11": 0.54}, "gap_eV": {"r²SCAN+rVV10": 1.27, "HSE06-D3(BJ)": 1.58}, "dipole_e_Å": 0.19}, {"state": "the surface after the step", "is": "a minimum", "stiff_vibrations_per_cm": [2158, 2160], "bonded_neighbours_Å": {"Si11": "Si27 2.34, Si23 2.34, Si12 2.40", "Si15": "Si27 2.34, Si31 2.34, Si16 2.40"}, "loewdin_charges_e": {"Si11": 0.03, "Si15": 0.03, "mean of all atoms": 0.04}, "moments_muB": {"cell": 0.0, "Si15": 0.57, "Si11": -0.57}, "gap_eV": {"r²SCAN+rVV10": 1.25, "HSE06-D3(BJ)": 1.57}, "band_edges_from_the_vacuum_eV": {"r²SCAN+rVV10": {"highest_filled": -5.14, "lowest_empty": -3.89}, "HSE06-D3(BJ)": {"highest_filled": -5.31, "lowest_empty": -3.74}}, "dipole_e_Å": 0.19}, {"state": "the leaving gas", "is": "a molecule of H₂", "lengths_Å": {"H159–H160": 0.74}, "stiff_vibrations_per_cm": [4432], "bonded_neighbours_Å": {"H159": "H160 0.74", "H160": "H159 0.74"}, "loewdin_charges_e": {"H159": 0.04, "H160": 0.04, "mean of all atoms": 0.04}, "homo_lumo_gap_eV": {"r²SCAN+rVV10": 10.91, "HSE06-D3(BJ)": 11.48}}]}, "structures": {"about": "Positions in Å of the reacting groups and the atoms that hold them, with the vacuum along +z. The slab is periodic in its plane, so two bonded atoms may be printed a cell apart. The minima and saddles are r²SCAN+rVV10's.", "the path's start": "Si11 8.41 7.69 14.99; Si12 10.81 7.69 14.99; Si15 8.41 11.53 14.99; Si16 10.81 11.53 14.99; Si23 7.80 5.77 13.77; Si27 7.80 9.61 13.76; Si31 7.80 13.45 13.77; H159 7.87 7.70 16.38; H160 7.87 11.52 16.38", "the saddle": "Si11 8.41 7.74 14.95; Si12 10.82 7.70 14.98; Si15 8.41 11.48 14.94; Si16 10.82 11.52 14.98; Si23 7.79 5.77 13.79; Si27 7.77 9.61 13.72; Si31 7.79 13.45 13.79; H159 8.15 9.21 16.65; H160 8.15 10.02 16.65", "the path's end": "Si11 8.42 7.67 14.93; Si12 10.82 7.68 14.99; Si15 8.42 11.54 14.93; Si16 10.82 11.54 14.99; Si23 7.79 5.75 13.75; Si27 7.76 9.61 13.79; Si31 7.79 13.47 13.75; H159 8.26 9.23 17.57; H160 8.26 9.97 17.57"}, "run_times": ["relaxations with the learned potential PET-MAD and D3(BJ) (160 atoms): 27 s on 8 vCPUs (AMD EPYC).", "search for the step's paths with the learned potential PET-MAD and D3(BJ) (160 atoms): 775 s on 16 vCPUs (AMD EPYC).", "r²SCAN+rVV10 relaxation in our DFT code, with the learned potential PET-MAD choosing the steps, 6 runs (158 to 160 atoms): 36 to 275 s each on 16 vCPUs (AMD EPYC).", "r²SCAN+rVV10 single point in our DFT code, with a search for lower electronic states, 10 runs (158 to 160 atoms): 104 to 337 s each on 16 vCPUs (AMD EPYC, Intel Xeon).", "r²SCAN+rVV10 search for saddles and their ends in our DFT code, with the learned potential PET-MAD choosing the steps (160 atoms): 741 s on 16 vCPUs (AMD EPYC).", "r²SCAN+rVV10 relaxation of a molecule in our DFT code, with the learned potential PET-MAD choosing the steps (2 atoms): 11 s on 8 vCPUs (AMD EPYC).", "r²SCAN+rVV10 single point of a molecule in our DFT code, with a search for lower electronic states (2 atoms): 16 s on 8 vCPUs (AMD EPYC).", "rev-vdW-DF2 single point of a molecule in our DFT code, with a search for lower electronic states (2 atoms): 9 s on 8 vCPUs (AMD EPYC).", "RPBE single point of a molecule in our DFT code, with a search for lower electronic states (2 atoms): 5 s on 8 vCPUs (AMD EPYC).", "HSE06-D3(BJ) single point of a molecule in our DFT code, with a search for lower electronic states (2 atoms): 8 s on 8 vCPUs (AMD EPYC).", "ωB97M-V single point of a molecule in our DFT code, with a search for lower electronic states (2 atoms): 25 s on 8 vCPUs (AMD EPYC).", "rev-vdW-DF2 single point in our DFT code, with a search for lower electronic states (160 atoms): 54 s on 16 vCPUs (AMD EPYC).", "RPBE single point in our DFT code, with a search for lower electronic states (160 atoms): 41 s on 16 vCPUs (AMD EPYC).", "HSE06-D3(BJ) single point in our DFT code, with a search for lower electronic states (160 atoms): 22 s on one H200.", "ωB97M-V single point in our DFT code, with a search for lower electronic states (160 atoms): 67 s on one H100.", "rev-vdW-DF2 single points on 3 structures in our DFT code, with a search for lower electronic states (160 atoms): 595 s on 16 vCPUs (Intel Xeon).", "RPBE single points on 3 structures in our DFT code, with a search for lower electronic states (160 atoms): 263 s on 16 vCPUs (AMD EPYC).", "HSE06-D3(BJ) single points on 3 structures in our DFT code, with a search for lower electronic states (160 atoms): 66 s on one H200.", "ωB97M-V single points on 3 structures in our DFT code, with a search for lower electronic states (160 atoms): 342 s on one H200.", "r²SCAN+rVV10 force constants by finite differences in our DFT code, 4 runs (158 to 160 atoms): 662 to 4,702 s each on 16 vCPUs (AMD EPYC, Intel Xeon).", "r²SCAN+rVV10 force constants by finite differences in our DFT code (2 atoms): 19 s on 8 vCPUs (AMD EPYC)."]}